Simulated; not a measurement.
{"formula": "Tl2Hf(BO3)2", "space_group": "R-3m", "property": "refractive index and optical absorption", "method": {"name": "r²SCAN+rVV10 by independent particles, moved to HSE06's gap, without excitons, local fields, phonons or spin–orbit coupling", "program": "dft", "known_error": "In our tests on 54 crystals with direct gaps over 1.2 eV, it missed the refractive index measured below the gap by 3% on average, while Abbe numbers were about a quarter too high, and absorption near the edge was often only half the measured."}, "notes": ["The onsets share the error of HSE06's gap. In our tests on 56 compounds of Tl, Pb or Bi, HSE06 without spin–orbit coupling missed the measured gap by 0.5 eV on average, and was usually too wide.", "Coordinates of k are in the reciprocal axes of the conventional cell.", "The remaining notes are on the crystal's structure and ground state.", "The gap in r²SCAN+rVV10 is typically 20 to 30% too narrow, by our tests.", "With spin–orbit coupling a gap in r²SCAN+rVV10 is usually too narrow, so it needn't be nearer the real one than the gap without."], "caution": "Some of these results are doubtful; see the notes after them.", "structure": {"cell": {"a": 5.283, "c": 18.94}, "sites": [["Tl", "6c", 0, 0, 0.211], ["Hf", "3a", 0, 0, 0], ["B", "6c", 0, 0, 0.3964], ["O", "18h", 0.1501, 0.8499, 0.6026]], "relaxed_in": "r²SCAN+rVV10", "starting_structure": "a calculated one, made by putting other elements into a structure from the Materials Project or the Crystallography Open Database and relaxing it with the learned potential PET-OMat"}, "values": {"refractive_index_at_long_wavelengths": 2.05, "electronic_permittivity": 4.22, "refractive_index_at_589_nm": 2.11, "refractive_index_at_589_nm_by_polarisation": {"across c": 2.15, "along c": 2.03}, "birefringence_at_long_wavelengths": 0.11, "birefringence_at_589_nm": 0.122, "abbe_number": 25, "onset_of_direct_absorption_at_1_per_μm_eV": 4.82, "onset_above_band_gap_eV": 0.03, "onset_of_direct_absorption_at_10_per_μm_eV": 4.85, "direct_absorption_at_589_nm_per_μm": 0, "efficiency_of_an_ideal_solar_cell_0.5_μm_thick_by_direct_absorption_percent": 0.0}, "ground_state": {"method": "r²SCAN+rVV10", "program": "dft", "energy_above_hull_meV_per_atom": 0, "magnetic_order": "none"}, "notes_on_the_results": {"notes": ["Every transition is moved up by 0.76 eV, which makes the least direct gap 4.82 eV, as in HSE06. The band gap in HSE06 is 4.79 eV, and without phonons nothing is absorbed between the two.", "The transition across r²SCAN+rVV10's least direct gap, at the zone-boundary point k = (0, 0.5, 1), is allowed: its Kane energy 2|p|²/m is 3.23 eV, as a mean over polarisations (3.3 across c and 3.1 along c).", "Up to 12 eV, the mean ε₂, smoothed by 0.1 eV, has peaks of 6.0 at 6.2 eV, 5.9 at 7.5 eV and 3.9 at 9.9 eV.", "Spin–orbit coupling, which is left out, narrows the least direct gap by 0.18 eV, and may move the onsets by as much.", "The remaining notes are on the crystal's structure and ground state.", "The crystal's strongest bonds, judged by their lengths, formed layers before its relaxation, and now form a three-dimensional network."]}, "run_times": {"this_property": ["HSE06 single point with band energies (11 atoms, 36 k-points, bands at 7 k-points): 10 s on 16 vCPUs (AMD EPYC).", "r²SCAN+rVV10 single point with independent-particle optics (11 atoms, 128 k-points, 86 bands, k·p interpolation between the k-points): 37 s on 4 vCPUs (Intel Xeon).", "r²SCAN+rVV10 single point with independent-particle optics (11 atoms, 128 k-points, 1 k-point for the optics, 25 empty bands): 11 s on 4 vCPUs (AMD EPYC).", "Together these used 5.9 vCPU-minutes."]}}